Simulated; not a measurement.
{"reaction": "BCl2(NHiPr) → BHCl2 + HN=CMe2", "what": "β-Hydride elimination from NHiPr in dichloro(isopropylamino)borane, in the gas", "ligands": {"NHiPr": "isopropylamido"}, "about": "Each species is calculated as one uncharged molecule in vacuum, in its lowest form found, whatever its form in a real solid, liquid or vapour. Molecules are chosen to fill series, and some have never been made.", "series": ["β-Hydride elimination from NHiPr in MCl2(NHiPr), in the gas", "β-Hydride elimination from X in BCl2X, in the gas"], "method": {"program": "The DFT code, in Gaussian basis sets, with all electrons and scalar relativity (X2C).", "structures": "Shapes, conformers and spins were searched with the learned potential OrbMol-v2. The lowest few of each spin were then relaxed in PBE0-D3(BJ), which also gave the harmonic vibrations. That used x2c-TZVPPall on C and H, and the energies' basis on other atoms.", "energies": "Single points on those structures, each with a search for lower electronic states, in x2c-TZVPPall (quadruple zeta from K on) with added diffuse functions, and with no counterpoise correction. Open shells are unrestricted, and so is a singlet where that lowers it. Each species has the spin that is lowest in ωB97M-V, which is the main method. ωB97M(2) is a double hybrid.", "CCSD(T)": "On restricted Hartree–Fock orbitals, in x2c-TZVPPall, plus MP2's change on going to x2c-QZVPPall with added diffuse functions. Hf to Hg instead have cc-pwCVTZ-PP and cc-pwCVQZ-PP, with core potentials. The valence is correlated, with any shells just under it, and the rest is frozen. It isn't extrapolated to a complete basis.", "thermal_terms": "An ideal gas at 1 bar, of rigid rotors with PBE0-D3(BJ)'s unscaled harmonic vibrations. The entropy of modes under about 100 cm⁻¹ is damped by Grimme's formula. Only one conformer counts, so entropies and free energies of floppy molecules are rough. All the methods share these terms, and the spin–orbit shift.", "charges_and_bond_orders": "Intrinsic charges and spin populations come from the DFT code's own form of intrinsic atomic orbitals, and bond orders are Wiberg–Mayer indices in similar orbitals.", "spin_orbit_coupling": "Only degenerate radicals' first-order lowering is counted, from their PBE0 orbitals, or for a free atom from the DFT code's built-in PBE atom."}, "check_against_measurements": "This kind of step is unchecked, as the check had no such case. On 16 measured enthalpies of reductive elimination (of H2, CH4, SiH4 or a halogen, mostly from groups 13 and 14), ωB97M-V is off by a mean of 11 kJ/mol (3.7%), and passes the marks that were set beforehand.", "check_of_the_search": "Of 139 random reactions that were searched again, with 2.5 times the effort and other random starts, 0 of 263 species and 2 of 32 saddles came out over 4 kJ/mol lower. The largest fall in a barrier was 41 kJ/mol (13%). The reaction enthalpies moved by a mean of 0.1 kJ/mol (0.04%). That leaves out 1 whose repeat hadn't ended.", "products_less_reactants": {"enthalpy_at_298_K_kJ_per_mol": {"ωB97M-V": 213.9, "PBE0-D3(BJ)": 222.7, "r²SCAN-D4": 213.8, "ωB97M(2)": 215.3, "CCSD(T)": 211.1}, "agreement": "The 5 values agree on its sign. They span 12 kJ/mol, or 5% of ωB97M-V's.", "its_parts_kJ_per_mol": {"ωB97M-V electronic energy": 230.3, "spin–orbit shift": 0.0, "PBE0-D3(BJ) zero-point energy": -18.8, "heating to 298 K": 2.4}, "PBE0-D3(BJ)_entropy_at_298_K_J_per_mol_K": 177, "ωB97M-V_Gibbs_energy_at_1_bar_kJ_per_mol": {"298 K": 161, "500 K": 124, "700 K": 88}, "D3(BJ)_dispersion's_part_of_PBE0's_value_kJ_per_mol": 11.3}, "barrier": {"path": "One step, in the reactant's spin, in which a hydrogen moves from the ligand's β carbon to the centre, through a four-membered ring. No other mechanism was searched, and one may be faster.", "search": "It's the lowest found in 16 tries with the learned potential OrbMol-v2, refined in PBE0-D3(BJ). It was followed downhill to both sides in PBE0-D3(BJ) too.", "check_against_measurements": "This reaction counts as unchecked, as the check had too few cases like it. A check on 9 measured activation energies (of β-hydride elimination from alkyls of B, Al and Ga, and of the decay of SiH4, Si2H6 and GeH4) missed its marks, as only 5 gave a saddle in PBE0. With ωB97M-V added for such saddles, 9 of the same cases give one, and ωB97M-V is off by a mean of 10 kJ/mol (6.3%), and most on Si2H6, whose saddle lies under its products. Its changes between like molecules are 83% off, and too few are clear for a verdict.", "from_the_separate_reactants_to_the_saddle_without_tunnelling": {"enthalpy_at_298_K_kJ_per_mol": {"ωB97M-V": 218.5, "PBE0-D3(BJ)": 214.0, "r²SCAN-D4": 208.8, "ωB97M(2)": 224.9, "CCSD(T)": 227.4}, "agreement": "The 5 values agree on its sign. They span 19 kJ/mol, or 9% of ωB97M-V's.", "its_parts_kJ_per_mol": {"ωB97M-V electronic energy": 231.9, "spin–orbit shift": 0.0, "PBE0-D3(BJ) zero-point energy": -12.3, "heating to 298 K": -1.2}, "PBE0-D3(BJ)_entropy_at_298_K_J_per_mol_K": -6, "ωB97M-V_Gibbs_energy_at_1_bar_kJ_per_mol": {"298 K": 220, "500 K": 220, "700 K": 221}, "D3(BJ)_dispersion's_part_of_PBE0's_value_kJ_per_mol": -3.5}, "saddle_in_PBE0-D3(BJ)": {"imaginary_wavenumber_cm⁻¹": 366, "breaking": [{"bond": "C–H", "length_Å": 1.821, "order": 0.13}, {"bond": "B–N", "length_Å": 1.594, "order": 0.73}], "forming": [{"bond": "B–H", "length_Å": 1.254, "order": 0.73}], "moving_hydrogen's_intrinsic_charge_e": 0.03, "centre's_intrinsic_charge_e": 0.04, "atoms_Å": "B 0.000 0.000 0.000; Cl -0.112 -1.808 -0.102; Cl -0.754 0.792 1.470; C 1.165 2.522 -1.245; C 0.723 1.122 -1.489; C 1.587 0.238 -2.316; N -0.552 0.755 -1.291; H 0.802 3.127 -2.082; H 0.721 2.910 -0.328; H 2.249 2.612 -1.206; H 1.215 0.305 0.063; H 1.242 -0.792 -2.280; H 1.491 0.597 -3.347; H 2.635 0.308 -2.027; H -1.116 1.530 -0.958"}}, "rates": {"method": "Transition-state theory for this one path, with no tunnelling or recrossing. It's capped where the step or its reverse would outrun the collisions of hard spheres 5 Å across. It's the forward rate alone, in the high-pressure limit, so a small molecule at a reactor's pressure can be far slower, and a surface far faster. The rates aren't checked against measurements, and an error of 10 kJ/mol changes one 8-fold at 300 °C. The methods share their entropies, whose error can be tenfold too, and isn't in the spread.", "200 °C": {"log10_of_the_rate_per_s": {"ωB97M-V": -11.3, "PBE0-D3(BJ)": -10.8, "r²SCAN-D4": -10.3, "ωB97M(2)": -12.0, "CCSD(T)": -12.3}, "spread_across_methods_in_powers_of_ten": 2.1, "in_ωB97M-V": {"set_by": "the saddle", "ΔH_kJ_per_mol": 218, "log10_of_the_prefactor_of_exp(−ΔH/RT)_per_s": 12.7}}, "300 °C": {"log10_of_the_rate_per_s": {"ωB97M-V": -7.0, "PBE0-D3(BJ)": -6.6, "r²SCAN-D4": -6.1, "ωB97M(2)": -7.6, "CCSD(T)": -7.8}, "spread_across_methods_in_powers_of_ten": 1.7, "in_ωB97M-V": {"set_by": "the saddle", "ΔH_kJ_per_mol": 218, "log10_of_the_prefactor_of_exp(−ΔH/RT)_per_s": 12.8}}, "400 °C": {"log10_of_the_rate_per_s": {"ωB97M-V": -4.0, "PBE0-D3(BJ)": -3.6, "r²SCAN-D4": -3.2, "ωB97M(2)": -4.5, "CCSD(T)": -4.7}, "spread_across_methods_in_powers_of_ten": 1.4, "in_ωB97M-V": {"set_by": "the saddle", "ΔH_kJ_per_mol": 217, "log10_of_the_prefactor_of_exp(−ΔH/RT)_per_s": 12.9}}}, "species": [{"species": "BCl2(NHiPr)", "name": "dichloro(isopropylamino)borane", "formula": "C3H8BCl2N", "spin": "singlet", "starts_relaxed": {"by the learned potential": 32, "by DFT, until clearly higher": 1}, "in_PBE0-D3(BJ)": {"bonds_to_the_centre": [{"ligand": "Cl", "count": 2, "distances_Å": {"B–Cl": 1.764}, "bond_order": 1.11, "relaxed_force_constant_N_per_m": 329, "ligand's_intrinsic_charge_e": -0.12}, {"ligand": "NHiPr", "count": 1, "distances_Å": {"B–N": 1.382}, "bond_order": 1.34, "relaxed_force_constant_N_per_m": 689, "ligand's_intrinsic_charge_e": 0.01}], "angles_degrees": {"Cl–B–Cl": [119], "Cl–B–N": [120, 122]}, "centre's_charge_e": {"intrinsic": 0.23, "Bader": 2.13}, "dipole_moment_D": 3.21, "highest_filled_level_eV": -7.87, "orbital_gap_eV": 7.53, "zero_point_energy_kJ_per_mol": 312.1, "entropy_at_298_K_J_per_mol_K": 387, "strongest_harmonic_infrared_bands_[cm⁻¹,km/mol]": [[658, 76], [945, 223], [1180, 61], [1310, 67], [1540, 318]], "atoms_Å": "B 0.000 0.000 0.000; Cl 1.137 -0.802 1.085; Cl -1.727 -0.096 0.363; C 2.119 2.384 -1.597; C 1.777 0.903 -1.604; C 1.944 0.290 -2.985; N 0.422 0.694 -1.117; H 1.455 2.938 -2.267; H 2.017 2.801 -0.595; H 3.143 2.544 -1.936; H 2.437 0.386 -0.907; H 1.719 -0.776 -2.967; H 1.274 0.769 -3.705; H 2.966 0.423 -3.344; H -0.292 1.124 -1.686"}}, {"species": "BHCl2", "name": "dichloroborane", "formula": "HBCl2", "spin": "singlet", "starts_relaxed": {"by the learned potential": 16, "by DFT, until clearly higher": 3}, "in_PBE0-D3(BJ)": {"bonds_to_the_centre": [{"ligand": "H", "count": 1, "distances_Å": {"B–H": 1.186}, "bond_order": 0.95, "relaxed_force_constant_N_per_m": 395, "ligand's_intrinsic_charge_e": 0.03}, {"ligand": "Cl", "count": 2, "distances_Å": {"B–Cl": 1.734}, "bond_order": 1.27, "relaxed_force_constant_N_per_m": 369, "ligand's_intrinsic_charge_e": -0.05}], "angles_degrees": {"Cl–B–Cl": [121], "Cl–B–H": [120]}, "centre's_charge_e": {"intrinsic": 0.07, "Bader": 2.01}, "dipole_moment_D": 0.47, "highest_filled_level_eV": -9.27, "orbital_gap_eV": 7.47, "zero_point_energy_kJ_per_mol": 39.0, "entropy_at_298_K_J_per_mol_K": 268, "strongest_harmonic_infrared_bands_[cm⁻¹,km/mol]": [[745, 27], [783, 9], [911, 177], [1095, 256], [2697, 69]], "atoms_Å": "B 0.000 0.000 0.000; H -0.209 -0.085 -1.164; Cl 1.224 1.085 0.574; Cl -0.923 -0.961 1.110"}}, {"species": "HN=CMe2", "name": "2-propanimine", "formula": "C3H7N", "smiles": "CC(C)=N", "spin": "singlet"}], "run_times": ["search over shapes, conformers and spins, with the learned potential OrbMol-v2, 3 runs (4 to 15 atoms): 22 to 124 s each on 4 vCPUs (AMD EPYC).", "PBE0-D3(BJ) relaxations and vibrations, in the DFT code (15 atoms): 106 s on 8 vCPUs (AMD EPYC).", "single points in four functionals, with PBE0's charges and bond orders, in the DFT code, 2 runs (15 atoms): 60 to 93 s each on 8 vCPUs (AMD EPYC).", "PBE0-D3(BJ) relaxations and vibrations, in the DFT code, 2 runs (4 to 11 atoms): 34 to 49 s each on 4 vCPUs (AMD EPYC).", "single points in four functionals, with PBE0's charges and bond orders, in the DFT code, 2 runs (4 to 11 atoms): 21 to 56 s each on 4 vCPUs (AMD EPYC).", "CCSD(T) in a triple-zeta basis, and MP2 in a quadruple-zeta one, in the DFT code, 2 runs (15 atoms): 111 to 124 s each on 16 vCPUs (AMD EPYC).", "CCSD(T) in a triple-zeta basis, and MP2 in a quadruple-zeta one, in the DFT code (4 atoms): 15 s on 4 vCPUs (AMD EPYC).", "CCSD(T) in a triple-zeta basis, and MP2 in a quadruple-zeta one, in the DFT code (11 atoms): 25 s on 8 vCPUs (AMD EPYC).", "search for the saddle point, with the learned potential OrbMol-v2 (15 atoms): 286 s on 4 vCPUs (AMD EPYC).", "PBE0-D3(BJ) saddle search and vibrations, in the DFT code (15 atoms): 186 s on 8 vCPUs (AMD EPYC)."]}